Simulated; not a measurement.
{"formula": "Y8Ga3Te4S", "space_group": "R-3m", "property": "plasma frequency and Fermi velocity", "method": {"name": "r²SCAN+rVV10", "program": "The DFT code and BoltzTraP2 26.3.1", "known_error": "In our tests on 28 metals, its plasma frequencies missed the measured ones by 13% in the median and were mostly too high, most of all in the magnets Fe and FeSn, at 1.7 and 2.6 times the measured."}, "notes": ["BoltzTraP2 interpolated the bands from 146 irreducible k-points. The sums over the Fermi surface are at 300 K, without spin–orbit coupling. The plasma frequency is Drude's, unscreened. All electrons are taken to have one mean free path λ, which isn't calculated. Correlations that make electrons heavier are left out."], "values": {"plasma_frequency_eV": 1.95, "rms_fermi_velocity_1e5_m_per_s": 3.05, "resistivity_times_mean_free_path_1e-16_ohm_m2": 42.2, "lowest_plasma_frequency_eV": 1.65, "highest_plasma_frequency_eV": 2.09, "resistivity_times_mean_free_path_along_best_axis_1e-16_ohm_m2": 36.0, "resistivity_times_mean_free_path_along_worst_axis_1e-16_ohm_m2": 64.6}, "structure": {"cell": {"a": 8.312, "c": 21.535}, "sites": [["Y", "6c", 0, 0, 0.2437], ["Y", "18h", 0.1671, 0.8329, 0.574], ["Ga", "9d", 0.5, 0, 0.5], ["Te", "3a", 0, 0, 0], ["Te", "9e", 0.5, 0, 0], ["S", "3b", 0, 0, 0.5]], "relaxed_in": "r²SCAN+rVV10", "starting_structure": "a calculated one from the Alexandria database"}, "ground_state": {"method": "r²SCAN+rVV10", "program": "dft", "energy_above_hull_meV_per_atom": 45, "magnetic_order": "none"}, "notes_on_the_results": {"notes": ["The plasma frequency is 2.09 eV in the ab plane and 1.65 along c, with a root mean square of 1.95. On their own k-mesh, these sums have 0.42 states per eV and atom at the Fermi level.", "The resistivity times λ is 36.0 × 10⁻¹⁶ Ω m² in the ab plane and 64.6 along c, with a harmonic mean of 42.2."]}, "run_times": {"this_property": ["r²SCAN+rVV10 single point with band energies, 5 runs (16 atoms, 5×5×5 k-mesh): from 15 s (bands at 65 k-points) to 57 s (bands at 320 k-points) on 16 vCPUs (Intel Xeon), summing to 2.6 min.", "BoltzTraP2, band interpolation and Boltzmann transport, 3 runs (16 atoms, 7 bands): from 2 s (146 irreducible k-points) to 4 s (65 irreducible k-points) on 4 vCPUs, summing to 9 s.", "Together these used 43 vCPU-minutes."]}}